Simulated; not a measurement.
{"formula": "Sr6Ag5Sn", "space_group": "Cmmm", "property": "relaxed structure and formation energy", "method": {"name": "r²SCAN", "program": "dft", "known_error": "On alloys and other crystals with few anions or none in our tests, it missed measured formation enthalpies by 0.05 eV per atom and volumes by 1.5% on average. Its competing phases and elements may have used any of our builds. Put on one zero, their energies agreed within 0.13 meV per atom in nine of ten, but about one magnetic run in fifty ended in another state."}, "notes": ["A learned potential took the relaxation's first steps, and DFT finished it. No distortion of lower symmetry was looked for, except any that an order of spins or orbitals brings, so the crystal may be unstable against one.", "The values with spin–orbit coupling rest on a further run, with no atom moved. All the others leave it out.", "The hull is built from a list of measured and predicted phases of these elements, in the same method. Most of those were relaxed by a learned potential and then loosely by DFT, which in a few left the potential's cell as it was.", "In our tests the cohesive energies of 22 transition metals missed by 0.4 eV per atom on average, and a compound carries its elements' errors in proportion.", "The states at the Fermi level are averaged over about 0.1 eV.", "A label such as Sr1 counts that element's sites, in the structure's order.", "The formation energy is relative to fcc Sr (ferromagnetic in r²SCAN, unlike the real metal; the moments lower that metal by about 8 meV per Sr atom), fcc Ag and grey Sn.", "Our list of phases has no other structure of this formula, so none was compared.", "r²SCAN puts grey tin, the reference for Sn, about 0.1 eV per atom too far below white tin, the metal (against the real difference in Mehl et al., arXiv:2010.07168). So a metal's formation energy can be about 0.1 eV too high for each Sn atom, as our fit to measured intermetallics also finds, with a wide scatter. That changes its energy above the hull only where elemental Sn is a competing phase."], "structure": {"cell": {"a": 5.513, "b": 16.54, "c": 7.979}, "sites": [["Sr", "4k", 0, 0, 0.2465], ["Sr", "8n", 0, 0.3333, 0.2502], ["Ag", "2b", 0.5, 0, 0], ["Ag", "4i", 0, 0.1659, 0], ["Ag", "4j", 0, 0.1653, 0.5], ["Sn", "2c", 0.5, 0, 0.5]], "relaxed_in": "r²SCAN", "before_relaxation": {"source": "a calculated one from the Alexandria database", "space_group": "Cmmm", "cell": {"a": 5.549, "b": 16.682, "c": 8.029}, "sites": [["Sr", "4k", 0, 0, 0.2479], ["Sr", "8n", 0, 0.3337, 0.2505], ["Ag", "2b", 0.5, 0, 0], ["Ag", "4i", 0, 0.1672, 0], ["Ag", "4j", 0, 0.1667, 0.5], ["Sn", "2c", 0.5, 0, 0.5]]}}, "values": {"formation_energy_eV_per_atom": -0.33, "energy_above_hull_meV_per_atom": 74, "cohesive_energy_eV_per_atom": 2.7, "band_gap_eV": 0.0, "states_at_fermi_level_per_eV_per_atom": 0.6, "unenhanced_sommerfeld_coefficient_mJ_per_K2_per_mol_of_atoms": 1.4, "density_g_per_cm3": 5.4, "volume_Å3_per_atom": 30.31, "magnetic_order": "none", "formation_energy_with_spin_orbit_eV_per_atom": -0.33, "band_gap_with_spin_orbit_eV": 0.0, "states_at_fermi_level_with_spin_orbit_per_eV_per_atom": 0.6, "dimensions_of_bonding": 3, "is_polar": false, "nearest_neighbours_Å": {"Sr–Ag": 3.38, "Sr–Sn": 3.4}, "neighbours": {"Sr1": "6 Ag (2 at 3.38, 2 at 3.39 and 2 at 3.40 Å), 2 Sn at 3.42 Å and 6 Sr (4 at 3.90, 1 at 3.93 and 1 at 4.04 Å)", "Sr2": "7 Ag (5 at 3.40, 1 at 3.41 and 1 at 3.42 Å), 1 Sn at 3.40 Å and 6 Sr (4 at 3.90 and 2 at 3.99 Å)", "Ag1": "8 Sr (4 at 3.39 and 4 at 3.40 Å)", "Ag2": "8 Sr (2 at 3.38, 4 at 3.40 and 2 at 3.41 Å)", "Ag3": "8 Sr (6 at 3.40 and 2 at 3.42 Å)", "Sn": "8 Sr (4 at 3.40 and 4 at 3.42 Å)"}, "shortest_distances_of_other_pairs_Å": {"Ag–Sn": 3.88, "Ag–Ag": 3.89}, "lowest_mixture_of_other_formulas": [{"formula": "SrAg", "space_group": "Pnma", "share_of_atoms": 0.5, "formation_energy_eV_per_atom": -0.289, "structure_is_from": "the Materials Project"}, {"formula": "SrAg2", "space_group": "Imma", "share_of_atoms": 0.25, "formation_energy_eV_per_atom": -0.287, "structure_is_from": "the Materials Project"}, {"formula": "Sr2Sn", "space_group": "Pnma", "share_of_atoms": 0.25, "formation_energy_eV_per_atom": -0.753, "structure_is_from": "the Materials Project"}], "energy_above_that_mixture_meV_per_atom": 74}, "notes_on_the_results": {"notes": ["No lower state came from starting with parallel spins."]}, "run_times": {"relaxation_and_ground_state": ["The learned potential PET-MAD, first guess at the structure, which DFT may not use (12 atoms): 14 s on 4 vCPUs (Intel Xeon).", "r²SCAN single point, 2 runs (12 atoms): 16 s (120 k-points, light settings) and 20 s (24 k-points, spin-polarised) on 4 vCPUs (AMD EPYC).", "r²SCAN single point, 3 runs (12 atoms): from 8 s (120 k-points, spin-polarised, light settings) to 14 s (300 k-points) on 16 vCPUs, summing to 31 s.", "r²SCAN relaxation (12 atoms, 120 k-points, 4 steps): 23 s on 16 vCPUs (Intel Xeon).", "r²SCAN single point with band energies (12 atoms, 144 k-points, bands at 124 k-points): 25 s on 16 vCPUs (Intel Xeon).", "r²SCAN single point with density of states (12 atoms, 48 k-points, 384-point k-mesh for the density of states): 10 s on 16 vCPUs (AMD EPYC).", "r²SCAN+SOC single point with density of states (12 atoms, 48 k-points, 384-point k-mesh for the density of states): 40 s on 16 vCPUs (Intel Xeon).", "Together these used 38 vCPU-minutes."]}}